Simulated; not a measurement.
{"formula": "Sc2HfZn3", "space_group": "P-3m1", "property": "plasma frequency and Fermi velocity", "method": {"name": "r²SCAN", "program": "The DFT code and BoltzTraP2 26.3.1", "known_error": "In our tests on 28 metals, its plasma frequencies missed the measured ones by 13% in the median and were mostly too high, most of all in the magnets Fe and FeSn, at 1.7 and 2.6 times the measured."}, "notes": ["BoltzTraP2 interpolated the bands from 2046 irreducible k-points. The sums over the Fermi surface are at 300 K, without spin–orbit coupling, averaged over magnetic domains. The plasma frequency is Drude's, unscreened. All electrons are taken to have one mean free path λ, which isn't calculated. Correlations that make electrons heavier are left out.", "These are the figures of the magnetic order that is given, and can change much with that order."], "caution": "The crystal's structure or ground state is in some doubt; see the notes after the results.", "structure": {"cell": {"a": 4.68, "c": 5.741}, "sites": [["Sc", "2d", "1/3", "2/3", 0.3311], ["Hf", "1a", 0, 0, 0], ["Zn", "1b", 0, 0, 0.5], ["Zn", "2d", "1/3", "2/3", 0.833]], "relaxed_in": "r²SCAN", "starting_structure": "a calculated one from the Alexandria database"}, "values": {"plasma_frequency_eV": 3.12, "rms_fermi_velocity_1e5_m_per_s": 3.14, "resistivity_times_mean_free_path_1e-16_ohm_m2": 18.0, "lowest_plasma_frequency_eV": 3.01, "highest_plasma_frequency_eV": 3.33, "resistivity_times_mean_free_path_along_best_axis_1e-16_ohm_m2": 16.0, "resistivity_times_mean_free_path_along_worst_axis_1e-16_ohm_m2": 19.1}, "ground_state": {"method": "r²SCAN", "program": "dft", "energy_above_hull_meV_per_atom": 27, "magnetic_order": "antiferromagnetic", "kind_of_order_is_decided_in_this_method": false}, "notes_on_the_results": {"notes": ["The plasma frequency is 3.01 eV in the ab plane and 3.33 along c, with a root mean square of 3.12. On their own k-mesh, these sums have 0.68 states per eV and atom at the Fermi level.", "The resistivity times λ is 19.1 × 10⁻¹⁶ Ω m² in the ab plane and 16.0 along c, with a harmonic mean of 18.0.", "The remaining notes are on the crystal's structure and ground state.", "The magnetic order is undecided, since the lowest states are too close to rank with confidence. Only some starts reach its moments, and DFT often gives such a metal moments that the real one lacks, so this one's may not be real.", "In its magnetic order, a distortion strains the crystal by up to 0.5%, which is averaged out in the structure that is given."]}, "run_times": {"this_property": ["r²SCAN single point with band energies, 8 runs (12 atoms, 540 k-points, spin-polarised): from 41 s (bands at 320 k-points) to 2.0 min (bands at 270 k-points) on 16 vCPUs, summing to 9.7 min.", "BoltzTraP2, band interpolation and Boltzmann transport, 4 runs (12 atoms, 14 bands): from 4 s (94 irreducible k-points) to 22 s (2,046 irreducible k-points) on 4 vCPUs (AMD EPYC), summing to 40 s.", "Together these used 2.6 vCPU-hours."]}}